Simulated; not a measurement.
{"formula": "Ba2Nb5O9", "space_group": "P4/mmm", "property": "core-level shift in X-ray photoemission", "of": {"line": "Ba 3d", "reference": "barium, in space group 229"}, "method": {"name": "r²SCAN without spin–orbit coupling, with a core electron lifted to the Fermi level on one atom in a supercell of 64 atoms, and the valence electrons relaxed (ΔSCF). Our own script subtracts the reference crystal's result", "program": "VASP 6.6.1", "known_error": "In our tests on 43 lines of metals it missed the measured shifts by 0.3 eV on average, and Pd's and Pt's in intermetallics were about 0.6 too high."}, "notes": ["A positive shift is a higher binding energy than the reference's. The initial-state part is from the level's depth in the ground state, and the screening part is positive where the hole is screened less well than in the reference. Satellites, vibrations and surfaces are left out.", "The level's depth is from the crystal's own cell, and the screening part from two runs of the supercell with the same settings, with the hole and without. There the hole's atom is a species of its own, and the others may have softer PAW files.", "The reference was calculated at its measured structure."], "values": {"binding_energy_from_the_fermi_level_eV": 780.75, "binding_energy_shift_eV": 0.25, "initial_state_part_eV": -1.13, "screening_part_eV": 1.39, "counted_from": "the Fermi level", "reference_counted_from": "the Fermi level"}, "structure": {"cell": {"a": 4.179, "c": 12.246}, "sites": [["Ba", "2g", 0, 0, 0.1681], ["Nb", "1c", 0.5, 0.5, 0], ["Nb", "2e", 0, 0.5, 0.5], ["Nb", "2h", 0.5, 0.5, 0.337], ["O", "1b", 0, 0, 0.5], ["O", "2f", 0, 0.5, 0], ["O", "2h", 0.5, 0.5, 0.1606], ["O", "4i", 0, 0.5, 0.3273]], "relaxed_in": "r²SCAN", "starting_structure": "a measured one from the Crystallography Open Database"}, "ground_state": {"method": "r²SCAN", "program": "our DFT code", "energy_above_hull_meV_per_atom": 0, "magnetic_order": "none"}, "run_times": {"this_property": ["VASP, r²SCAN ground state with its core levels, 2 runs: 29 s (1 atom, 15×15×15 k-mesh) and 3.0 min (16 atoms, 392 k-points) on 16 vCPUs.", "VASP, r²SCAN ΔSCF core-level binding energy from a ground state and a core-hole run, 2 runs: 5.8 min (27 atoms, 3×3×3 k-mesh) and 11 min (64 atoms, 36 k-points) on 16 vCPUs (AMD EPYC).", "Together these used 5.3 vCPU-hours.", "Its runs, timed or not, include those on its reference."]}}